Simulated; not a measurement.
{"material": "amorphous Si₀.₇Zr₀.₃O₂ on GaN", "family": "amorphous insulators on GaN and silicon carbide", "design": {"channel": "GaN", "host": "Si", "guest": "Zr", "share": 0.3, "nitrogen": 0}, "what": "one periodic stack of amorphous Si₀.₇Zr₀.₃O₂ and GaN(0001), with two interfaces", "formula": "Ga120Zr12H18N120O89Si28", "method": "Quenched from the melt with the learned potential PET-MAD, and partly relaxed in r²SCAN with the channel's inner planes held. The barriers use this stack's line-up, HSE06 edges for the channel, and dielectric-dependent PBE0 edges for the vibrating glass. The channel is two mirrored halves, whose backs are capped with hydrogen and face each other across a gap.", "check_against_measurements": {"summary": "Barriers for holes were compared with 18 photoemission values from three groups, mostly of simple oxides on GaN. A change of insulator within one group's values was 0.63 eV off, against 1.03 eV for predicting no change, but among the metal oxides alone it was hardly better than predicting no change. Barriers for electrons failed the same check (1.6 eV off, no better than no change), and oxynitrides, the interface's own dipole and the other properties are unchecked.", "properties": {"barrier for holes": {"bar": "missed, with an error in a change of 0.63 eV, where 0.5 was allowed and predicting no change gives 1.03", "least_change_taken_as_resolved": "0.65 eV"}}, "failed": {"barrier for electrons": "an error in a change of 1.63 eV, against a bar of 0.50 and 1.60 for predicting no change"}}, "known_limit": "Against 12 measured cases on GaN and SiC, ten of this method's conduction edges were within about 0.8 eV, as often high as low. MgO's was about 3 eV too low, and that of an oxide of Al and Ti 1.5 eV too high. So a change in the barrier for electrons between insulators was no better than predicting none.", "caveats": ["By our own rule, a cell is partly crystallised if its cations' strongest Bragg peak is over half a perfect crystal's. Glassy ones have 0.15 to 0.4 of it, and some lie between.", "The hybrid's gaps of these glasses can miss those of real films by about 2 eV either way. Silica's is 9.9 eV against a measured 8.9 (Afanas'ev and Stesmans, 2000), and MgO's barriers on GaN are 2.3 eV for holes and 0.1 for electrons, against a measured 1.2 and 2.8 (Supardan and colleagues, 2019)."], "against_photoemission": "This very pair wasn't compared. In the check's SiO₂ on GaN, the barrier for holes is within 0.1 eV of the median of 2 series of measurements (whose values span 1.2 eV). This design may miss by another amount.", "quench_ps": 13.8, "partly_crystallised": false, "strongest_bragg_peak_of_the_cations": 0.19, "barriers_ev": {"electrons": 3.691, "holes": 1.344}, "r2scan_gap_at_one_k_point_ev": 1.282, "largest_force_left_ev_angstrom": 0.355, "structure_from_learned_potential": {"lattice_angstrom": [[9.567, 5.524, 0.0], [-9.567, 5.524, 0.0], [0.0, 0.0, 47.461]], "sites_fractional": [["Ga", 0.0019, 0.5104, 0.5907], ["Ga", 0.163, 0.8318, 0.5932], ["Ga", 0.9985, 0.9968, 0.5898], ["Ga", 0.1691, 0.3307, 0.5919], ["Ga", 0.3255, 0.6679, 0.5901], ["Ga", 0.3328, 0.1628, 0.5904], ["Ga", 0.4987, 0.5009, 0.5845], ["Ga", 0.6736, 0.8363, 0.5914], ["Ga", 0.4935, 0.9974, 0.5926], ["Ga", 0.6681, 0.3472, 0.5912], ["Ga", 0.8229, 0.6492, 0.5903], ["Ga", 0.8405, 0.1724, 0.593], ["N", 0.1636, 0.6711, 0.5757], ["N", 0.332, 0.9959, 0.5767], ["N", 0.1697, 0.1662, 0.5766], ["N", 0.3313, 0.5017, 0.5784], ["N", 0.5032, 0.8348, 0.5793], ["N", 0.4982, 0.334, 0.577], ["N", 0.6655, 0.6661, 0.5769], ["N", 0.8344, 0.0073, 0.5774], ["N", 0.6667, 0.1705, 0.583], ["N", 0.8338, 0.4947, 0.5741], ["N", 0.9904, 0.8238, 0.5791], ["N", 0.0035, 0.3392, 0.5796], ["Ga", 0.1654, 0.6677, 0.5358], ["Ga", 0.3326, 0.9984, 0.5364], ["Ga", 0.1675, 0.1667, 0.5362], ["Ga", 0.3312, 0.5, 0.5359], ["Ga", 0.5007, 0.8339, 0.5372], ["Ga", 0.4996, 0.3317, 0.5355], ["Ga", 0.6684, 0.6682, 0.5355], ["Ga", 0.8339, 0.0015, 0.5364], ["Ga", 0.6668, 0.167, 0.5376], ["Ga", 0.834, 0.4997, 0.5348], ["Ga", 0.9997, 0.8317, 0.5372], ["Ga", 0.0002, 0.3346, 0.5373], ["N", 0.0, 0.5, 0.523], ["N", 0.1667, 0.8333, 0.523], ["N", 0.0, 0.0, 0.523], ["N", 0.1667, 0.3333, 0.523], ["N", 0.3333, 0.6667, 0.523], ["N", 0.3333, 0.1667, 0.523], ["N", 0.5, 0.5, 0.523], ["N", 0.6667, 0.8333, 0.523], ["N", 0.5, 0.0, 0.523], ["N", 0.6667, 0.3333, 0.523], ["N", 0.8333, 0.6667, 0.523], ["N", 0.8333, 0.1667, 0.523], ["Ga", 0.0, 0.5, 0.4817], ["Ga", 0.1667, 0.8333, 0.4817], ["Ga", 0.0, 0.0, 0.4817], ["Ga", 0.1667, 0.3333, 0.4817], ["Ga", 0.3333, 0.6667, 0.4817], ["Ga", 0.3333, 0.1667, 0.4817], ["Ga", 0.5, 0.5, 0.4817], ["Ga", 0.6667, 0.8333, 0.4817], ["Ga", 0.5, 0.0, 0.4817], ["Ga", 0.6667, 0.3333, 0.4817], ["Ga", 0.8333, 0.6667, 0.4817], ["Ga", 0.8333, 0.1667, 0.4817], ["N", 0.1667, 0.6667, 0.4682], ["N", 0.3333, 1.0, 0.4682], ["N", 0.1667, 0.1667, 0.4682], ["N", 0.3333, 0.5, 0.4682], ["N", 0.5, 0.8333, 0.4682], ["N", 0.5, 0.3333, 0.4682], ["N", 0.6667, 0.6667, 0.4682], ["N", 0.8333, 1.0, 0.4682], ["N", 0.6667, 0.1667, 0.4682], ["N", 0.8333, 0.5, 0.4682], ["N", 0.0, 0.8333, 0.4682], ["N", 1.0, 0.3333, 0.4682], ["Ga", 0.1667, 0.6667, 0.427], ["Ga", 0.3333, 1.0, 0.427], ["Ga", 0.1667, 0.1667, 0.427], ["Ga", 0.3333, 0.5, 0.427], ["Ga", 0.5, 0.8333, 0.427], ["Ga", 0.5, 0.3333, 0.427], ["Ga", 0.6667, 0.6667, 0.427], ["Ga", 0.8333, 1.0, 0.427], ["Ga", 0.6667, 0.1667, 0.427], ["Ga", 0.8333, 0.5, 0.427], ["Ga", 0.0, 0.8333, 0.427], ["Ga", 1.0, 0.3333, 0.427], ["N", 0.0, 0.5, 0.4135], ["N", 0.1667, 0.8333, 0.4135], ["N", 0.0, 0.0, 0.4135], ["N", 0.1667, 0.3333, 0.4135], ["N", 0.3333, 0.6667, 0.4135], ["N", 0.3333, 0.1667, 0.4135], ["N", 0.5, 0.5, 0.4135], ["N", 0.6667, 0.8333, 0.4135], ["N", 0.5, 0.0, 0.4135], ["N", 0.6667, 0.3333, 0.4135], ["N", 0.8333, 0.6667, 0.4135], ["N", 0.8333, 0.1667, 0.4135], ["Ga", 0.0, 0.5, 0.3723], ["Ga", 0.1667, 0.8333, 0.3723], ["Ga", 0.0, 0.0, 0.3723], ["Ga", 0.1667, 0.3333, 0.3723], ["Ga", 0.3333, 0.6667, 0.3723], ["Ga", 0.3333, 0.1667, 0.3723], ["Ga", 0.5, 0.5, 0.3723], ["Ga", 0.6667, 0.8333, 0.3723], ["Ga", 0.5, 0.0, 0.3723], ["Ga", 0.6667, 0.3333, 0.3723], ["Ga", 0.8333, 0.6667, 0.3723], ["Ga", 0.8333, 0.1667, 0.3723], ["N", 0.1667, 0.6667, 0.3588], ["N", 0.3333, 1.0, 0.3588], ["N", 0.1667, 0.1667, 0.3588], ["N", 0.3333, 0.5, 0.3588], ["N", 0.5, 0.8333, 0.3588], ["N", 0.5, 0.3333, 0.3588], ["N", 0.6667, 0.6667, 0.3588], ["N", 0.8333, 1.0, 0.3588], ["N", 0.6667, 0.1667, 0.3588], ["N", 0.8333, 0.5, 0.3588], ["N", 0.0, 0.8333, 0.3588], ["N", 1.0, 0.3333, 0.3588], ["H", 0.3333, 1.0, 0.3373], ["H", 0.1667, 0.1667, 0.3373], ["H", 0.3333, 0.5, 0.3373], ["H", 0.5, 0.8333, 0.3373], ["H", 0.6667, 0.6667, 0.3373], ["H", 0.6667, 0.1667, 0.3373], ["H", 0.8333, 0.5, 0.3373], ["H", 0.0, 0.8333, 0.3373], ["H", 1.0, 0.3333, 0.3373], ["Ga", 0.0015, 0.4992, 0.0027], ["Ga", 0.1708, 0.8316, 0.0017], ["Ga", 0.0011, 0.9969, 0.9995], ["Ga", 0.1634, 0.3383, 0.999], ["Ga", 0.3444, 0.6638, 0.9993], ["Ga", 0.3355, 0.17, 0.0012], ["Ga", 0.4995, 0.5025, 0.9983], ["Ga", 0.6597, 0.8258, 0.996], ["Ga", 0.4951, 0.9918, 0.9992], ["Ga", 0.6695, 0.3346, 0.0002], ["Ga", 0.8398, 0.665, 0.0018], ["Ga", 0.8326, 0.1638, 0.9989], ["N", 0.1716, 0.6649, 0.0135], ["N", 0.3359, 0.0026, 0.014], ["N", 0.1643, 0.1692, 0.012], ["N", 0.33, 0.4941, 0.0143], ["N", 0.5027, 0.834, 0.0144], ["N", 0.5027, 0.3341, 0.0133], ["N", 0.6739, 0.6664, 0.0126], ["N", 0.8332, 0.9956, 0.012], ["N", 0.6635, 0.1623, 0.0118], ["N", 0.8369, 0.4993, 0.0151], ["N", 0.0037, 0.8338, 0.0142], ["N", 0.9957, 0.33, 0.0138], ["Ga", 0.1683, 0.6667, 0.0547], ["Ga", 0.3347, 0.0007, 0.0548], ["Ga", 0.1659, 0.1673, 0.0541], ["Ga", 0.3331, 0.4994, 0.0546], ["Ga", 0.5009, 0.8334, 0.0546], ["Ga", 0.5007, 0.3342, 0.0544], ["Ga", 0.6671, 0.6672, 0.0538], ["Ga", 0.8325, 0.9985, 0.0536], ["Ga", 0.666, 0.1656, 0.0538], ["Ga", 0.8335, 0.5, 0.0556], ["Ga", 0.0004, 0.8337, 0.0551], ["Ga", 0.9994, 0.3321, 0.0548], ["N", 0.0, 0.5, 0.0682], ["N", 0.1667, 0.8333, 0.0682], ["N", 0.0, 0.0, 0.0682], ["N", 0.1667, 0.3333, 0.0682], ["N", 0.3333, 0.6667, 0.0682], ["N", 0.3333, 0.1667, 0.0682], ["N", 0.5, 0.5, 0.0682], ["N", 0.6667, 0.8333, 0.0682], ["N", 0.5, 0.0, 0.0682], ["N", 0.6667, 0.3333, 0.0682], ["N", 0.8333, 0.6667, 0.0682], ["N", 0.8333, 0.1667, 0.0682], ["Ga", 0.0, 0.5, 0.1094], ["Ga", 0.1667, 0.8333, 0.1094], ["Ga", 0.0, 0.0, 0.1094], ["Ga", 0.1667, 0.3333, 0.1094], ["Ga", 0.3333, 0.6667, 0.1094], ["Ga", 0.3333, 0.1667, 0.1094], ["Ga", 0.5, 0.5, 0.1094], ["Ga", 0.6667, 0.8333, 0.1094], ["Ga", 0.5, 0.0, 0.1094], ["Ga", 0.6667, 0.3333, 0.1094], ["Ga", 0.8333, 0.6667, 0.1094], ["Ga", 0.8333, 0.1667, 0.1094], ["N", 0.1667, 0.6667, 0.1229], ["N", 0.3333, 1.0, 0.1229], ["N", 0.1667, 0.1667, 0.1229], ["N", 0.3333, 0.5, 0.1229], ["N", 0.5, 0.8333, 0.1229], ["N", 0.5, 0.3333, 0.1229], ["N", 0.6667, 0.6667, 0.1229], ["N", 0.8333, 1.0, 0.1229], ["N", 0.6667, 0.1667, 0.1229], ["N", 0.8333, 0.5, 0.1229], ["N", 0.0, 0.8333, 0.1229], ["N", 1.0, 0.3333, 0.1229], ["Ga", 0.1667, 0.6667, 0.1642], ["Ga", 0.3333, 1.0, 0.1642], ["Ga", 0.1667, 0.1667, 0.1642], ["Ga", 0.3333, 0.5, 0.1642], ["Ga", 0.5, 0.8333, 0.1642], ["Ga", 0.5, 0.3333, 0.1642], ["Ga", 0.6667, 0.6667, 0.1642], ["Ga", 0.8333, 1.0, 0.1642], ["Ga", 0.6667, 0.1667, 0.1642], ["Ga", 0.8333, 0.5, 0.1642], ["Ga", 0.0, 0.8333, 0.1642], ["Ga", 1.0, 0.3333, 0.1642], ["N", 0.0, 0.5, 0.1777], ["N", 0.1667, 0.8333, 0.1777], ["N", 0.0, 0.0, 0.1777], ["N", 0.1667, 0.3333, 0.1777], ["N", 0.3333, 0.6667, 0.1777], ["N", 0.3333, 0.1667, 0.1777], ["N", 0.5, 0.5, 0.1777], ["N", 0.6667, 0.8333, 0.1777], ["N", 0.5, 0.0, 0.1777], ["N", 0.6667, 0.3333, 0.1777], ["N", 0.8333, 0.6667, 0.1777], ["N", 0.8333, 0.1667, 0.1777], ["Ga", 0.0, 0.5, 0.2189], ["Ga", 0.1667, 0.8333, 0.2189], ["Ga", 0.0, 0.0, 0.2189], ["Ga", 0.1667, 0.3333, 0.2189], ["Ga", 0.3333, 0.6667, 0.2189], ["Ga", 0.3333, 0.1667, 0.2189], ["Ga", 0.5, 0.5, 0.2189], ["Ga", 0.6667, 0.8333, 0.2189], ["Ga", 0.5, 0.0, 0.2189], ["Ga", 0.6667, 0.3333, 0.2189], ["Ga", 0.8333, 0.6667, 0.2189], ["Ga", 0.8333, 0.1667, 0.2189], ["N", 0.1667, 0.6667, 0.2324], ["N", 0.3333, 1.0, 0.2324], ["N", 0.1667, 0.1667, 0.2324], ["N", 0.3333, 0.5, 0.2324], ["N", 0.5, 0.8333, 0.2324], ["N", 0.5, 0.3333, 0.2324], ["N", 0.6667, 0.6667, 0.2324], ["N", 0.8333, 1.0, 0.2324], ["N", 0.6667, 0.1667, 0.2324], ["N", 0.8333, 0.5, 0.2324], ["N", 0.0, 0.8333, 0.2324], ["N", 1.0, 0.3333, 0.2324], ["H", 0.3333, 1.0, 0.2539], ["H", 0.1667, 0.1667, 0.2539], ["H", 0.3333, 0.5, 0.2539], ["H", 0.5, 0.8333, 0.2539], ["H", 0.6667, 0.6667, 0.2539], ["H", 0.6667, 0.1667, 0.2539], ["H", 0.8333, 0.5, 0.2539], ["H", 0.0, 0.8333, 0.2539], ["H", 1.0, 0.3333, 0.2539], ["O", 0.6791, 0.9401, 0.7923], ["Zr", 0.0156, 0.6291, 0.8082], ["Si", 0.0527, 0.4581, 0.709], ["O", 0.7454, 0.8365, 0.6261], ["Si", 0.3821, 0.7829, 0.6462], ["Si", 0.0133, 0.1295, 0.8949], ["O", 0.3722, 0.7117, 0.7294], ["O", 0.045, 0.7782, 0.7815], ["O", 0.1216, 0.9456, 0.8251], ["Si", 0.0051, 0.3113, 0.8496], ["Zr", 0.2069, 0.6365, 0.8759], ["O", 0.1207, 0.0085, 0.7126], ["O", 0.7153, 0.3753, 0.9631], ["O", 0.7728, 0.1575, 0.6868], ["O", 0.6582, 0.641, 0.9314], ["O", 0.1775, 0.8204, 0.8747], ["O", 0.2764, 0.8883, 0.7208], ["O", 0.9083, 0.8415, 0.6831], ["O", 0.4668, 0.4457, 0.9611], ["Si", 0.8477, 0.5054, 0.949], ["Si", 0.3985, 0.7978, 0.9416], ["O", 0.2497, 0.2715, 0.7594], ["Zr", 0.5336, 0.8817, 0.7623], ["Si", 0.9873, 0.9976, 0.697], ["O", 0.1555, 0.3858, 0.9612], ["O", 0.6553, 0.6558, 0.6689], ["O", 0.9011, 0.1905, 0.6364], ["O", 0.3747, 0.688, 0.7805], ["O", 0.1862, 0.8576, 0.9635], ["O", 0.3759, 0.1604, 0.728], ["Zr", 0.3187, 0.5145, 0.7529], ["O", 0.6906, 0.4175, 0.8555], ["O", 0.6572, 0.7823, 0.7521], ["O", 0.224, 0.9982, 0.9171], ["Si", 0.1391, 0.5062, 0.9456], ["O", 0.9282, 0.6582, 0.8404], ["Si", 0.0969, 0.9352, 0.7918], ["O", 0.0297, 0.9691, 0.9589], ["O", 0.7376, 0.9002, 0.9574], ["O", 0.1295, 0.5221, 0.9123], ["Si", 0.7355, 0.0142, 0.7037], ["O", 0.0447, 0.1313, 0.6753], ["O", 0.4937, 0.5161, 0.7436], ["O", 0.7338, 0.6376, 0.7767], ["Si", 0.7752, 0.0434, 0.9392], ["O", 0.6142, 0.614, 0.8771], ["O", 0.9038, 0.7821, 0.8988], ["Si", 0.7255, 0.3004, 0.8456], ["O", 0.1491, 0.216, 0.9139], ["O", 0.8406, 0.5796, 0.6723], ["O", 0.1671, 0.4297, 0.724], ["O", 0.1942, 0.6713, 0.8274], ["O", 0.8097, 0.8335, 0.838], ["O", 0.9767, 0.9828, 0.7853], ["O", 0.8468, 0.1722, 0.9604], ["Zr", 0.6133, 0.7628, 0.8573], ["Zr", 0.3267, 0.5973, 0.8189], ["O", 0.2717, 0.6566, 0.9591], ["Si", 0.2901, 0.9231, 0.898], ["O", 0.6402, 0.2243, 0.8172], ["O", 0.2641, 0.6759, 0.6255], ["O", 0.5033, 0.6708, 0.9742], ["Si", 0.8314, 0.5015, 0.6432], ["Si", 0.2801, 0.752, 0.7095], ["O", 0.8736, 0.6586, 0.9621], ["O", 0.1216, 0.6254, 0.7052], ["O", 0.3942, 0.1619, 0.6263], ["Si", 0.2747, 0.025, 0.7093], ["O", 0.4939, 0.027, 0.7778], ["O", 0.0151, 0.2182, 0.8246], ["O", 0.8762, 0.017, 0.7159], ["Si", 0.8643, 0.2686, 0.6636], ["O", 0.3019, 0.1461, 0.9618], ["Si", 0.6567, 0.6355, 0.7476], ["O", 0.0078, 0.389, 0.6772], ["Si", 0.8758, 0.3444, 0.7599], ["Si", 0.0457, 0.1674, 0.6426], ["O", 0.9751, 0.5703, 0.6255], ["Si", 0.5795, 0.1912, 0.7851], ["Zr", 0.068, 0.21, 0.7856], ["O", 0.7133, 0.4978, 0.6206], ["O", 0.4663, 0.9308, 0.9619], ["Zr", 0.9916, 0.8491, 0.858], ["O", 0.9958, 0.504, 0.9604], ["O", 0.7101, 0.2675, 0.7635], ["O", 0.834, 0.506, 0.9158], ["O", 0.3054, 0.8022, 0.915], ["O", 0.1722, 0.3109, 0.6301], ["O", 0.501, 0.7536, 0.9268], ["O", 0.8803, 0.0224, 0.9165], ["Si", 0.339, 0.1903, 0.7599], ["O", 0.4992, 0.7384, 0.6418], ["O", 0.6935, 0.1997, 0.8723], ["Zr", 0.848, 0.8083, 0.9347], ["O", 0.6271, 0.9396, 0.8706], ["O", 0.3212, 0.043, 0.6761], ["O", 0.3887, 0.6841, 0.8617], ["O", 0.746, 0.6363, 0.7198], ["O", 0.8956, 0.3658, 0.8405], ["O", 0.9361, 0.2371, 0.7647], ["Zr", 0.342, 0.3127, 0.9292], ["Si", 0.6534, 0.7871, 0.6545], ["O", 0.4465, 0.0269, 0.8875], ["O", 0.2315, 0.0413, 0.774], ["O", 0.663, 0.0584, 0.9197], ["O", 0.9626, 0.2276, 0.8792], ["O", 0.6221, 0.9881, 0.7265], ["O", 0.2242, 0.4285, 0.7928], ["O", 0.9113, 0.3971, 0.7273], ["O", 0.1842, 0.8932, 0.6297], ["O", 0.038, 0.0378, 0.8726], ["O", 0.3464, 0.7931, 0.6779], ["Si", 0.6067, 0.052, 0.8876], ["O", 0.1561, 0.4539, 0.8532], ["Zr", 0.6667, 0.4839, 0.8925], ["Si", 0.3268, 0.0154, 0.6431], ["Si", 0.5017, 0.6096, 0.9411], ["O", 0.0231, 0.0326, 0.6265], ["O", 0.779, 0.3351, 0.6481], ["O", 0.4798, 0.2593, 0.7788], ["Zr", 0.7544, 0.8164, 0.7956], ["Si", 0.1854, 0.9897, 0.9506], ["O", 0.4901, 0.3243, 0.9052], ["Si", 0.7892, 0.6783, 0.6876], ["O", 0.9549, 0.4717, 0.7815], ["O", 0.441, 0.9517, 0.634], ["O", 0.3759, 0.502, 0.92], ["O", 0.6824, 0.9033, 0.6776], ["O", 0.5432, 0.681, 0.8188]]}, "structure_after_r2scan": {"lattice_angstrom": [[9.567, 5.524, 0.0], [-9.567, 5.524, 0.0], [0.0, 0.0, 47.461]], "sites_fractional": [["Ga", 0.0017, 0.5122, 0.5911], ["Ga", 0.1626, 0.8323, 0.5936], ["Ga", 0.999, 0.9985, 0.5903], ["Ga", 0.1693, 0.332, 0.5921], ["Ga", 0.3254, 0.6686, 0.5903], ["Ga", 0.3337, 0.1637, 0.5907], ["Ga", 0.5002, 0.5025, 0.5856], ["Ga", 0.6736, 0.8368, 0.5917], ["Ga", 0.4932, 0.9979, 0.5931], ["Ga", 0.6686, 0.3485, 0.5918], ["Ga", 0.824, 0.6516, 0.5907], ["Ga", 0.8406, 0.1734, 0.5936], ["N", 0.1635, 0.6721, 0.5757], ["N", 0.3324, 0.9967, 0.5769], ["N", 0.1704, 0.1674, 0.5768], ["N", 0.3323, 0.5027, 0.5785], ["N", 0.503, 0.8356, 0.5794], ["N", 0.4989, 0.335, 0.5773], ["N", 0.6663, 0.6675, 0.5768], ["N", 0.8344, 0.0081, 0.5776], ["N", 0.6667, 0.1713, 0.5832], ["N", 0.8332, 0.4959, 0.5744], ["N", 0.9914, 0.826, 0.5792], ["N", 0.0032, 0.3404, 0.5796], ["Ga", 0.1652, 0.6679, 0.5359], ["Ga", 0.3326, 0.9985, 0.5366], ["Ga", 0.1676, 0.1668, 0.5364], ["Ga", 0.3316, 0.5001, 0.5361], ["Ga", 0.5007, 0.8342, 0.5374], ["Ga", 0.4997, 0.332, 0.5358], ["Ga", 0.6683, 0.6682, 0.5357], ["Ga", 0.8339, 0.0017, 0.5367], ["Ga", 0.6668, 0.1671, 0.5379], ["Ga", 0.834, 0.4998, 0.535], ["Ga", 0.9996, 0.832, 0.5374], ["Ga", 0.0001, 0.3348, 0.5375], ["N", 0.0, 0.5, 0.523], ["N", 0.1667, 0.8333, 0.523], ["N", 0.0, 0.0, 0.523], ["N", 0.1667, 0.3333, 0.523], ["N", 0.3333, 0.6667, 0.523], ["N", 0.3333, 0.1667, 0.523], ["N", 0.5, 0.5, 0.523], ["N", 0.6667, 0.8333, 0.523], ["N", 0.5, 0.0, 0.523], ["N", 0.6667, 0.3333, 0.523], ["N", 0.8333, 0.6667, 0.523], ["N", 0.8333, 0.1667, 0.523], ["Ga", 0.0, 0.5, 0.4817], ["Ga", 0.1667, 0.8333, 0.4817], ["Ga", 0.0, 0.0, 0.4817], ["Ga", 0.1667, 0.3333, 0.4817], ["Ga", 0.3333, 0.6667, 0.4817], ["Ga", 0.3333, 0.1667, 0.4817], ["Ga", 0.5, 0.5, 0.4817], ["Ga", 0.6667, 0.8333, 0.4817], ["Ga", 0.5, 0.0, 0.4817], ["Ga", 0.6667, 0.3333, 0.4817], ["Ga", 0.8333, 0.6667, 0.4817], ["Ga", 0.8333, 0.1667, 0.4817], ["N", 0.1667, 0.6667, 0.4682], ["N", 0.3333, 1.0, 0.4682], ["N", 0.1667, 0.1667, 0.4682], ["N", 0.3333, 0.5, 0.4682], ["N", 0.5, 0.8333, 0.4682], ["N", 0.5, 0.3333, 0.4682], ["N", 0.6667, 0.6667, 0.4682], ["N", 0.8333, 1.0, 0.4682], ["N", 0.6667, 0.1667, 0.4682], ["N", 0.8333, 0.5, 0.4682], ["N", 0.0, 0.8333, 0.4682], ["N", 1.0, 0.3333, 0.4682], ["Ga", 0.1667, 0.6667, 0.427], ["Ga", 0.3333, 1.0, 0.427], ["Ga", 0.1667, 0.1667, 0.427], ["Ga", 0.3333, 0.5, 0.427], ["Ga", 0.5, 0.8333, 0.427], ["Ga", 0.5, 0.3333, 0.427], ["Ga", 0.6667, 0.6667, 0.427], ["Ga", 0.8333, 1.0, 0.427], ["Ga", 0.6667, 0.1667, 0.427], ["Ga", 0.8333, 0.5, 0.427], ["Ga", 0.0, 0.8333, 0.427], ["Ga", 1.0, 0.3333, 0.427], ["N", 0.0, 0.5, 0.4135], ["N", 0.1667, 0.8333, 0.4135], ["N", 0.0, 0.0, 0.4135], ["N", 0.1667, 0.3333, 0.4135], ["N", 0.3333, 0.6667, 0.4135], ["N", 0.3333, 0.1667, 0.4135], ["N", 0.5, 0.5, 0.4135], ["N", 0.6667, 0.8333, 0.4135], ["N", 0.5, 0.0, 0.4135], ["N", 0.6667, 0.3333, 0.4135], ["N", 0.8333, 0.6667, 0.4135], ["N", 0.8333, 0.1667, 0.4135], ["Ga", 0.0, 0.5, 0.3723], ["Ga", 0.1667, 0.8333, 0.3723], ["Ga", 0.0, 0.0, 0.3723], ["Ga", 0.1667, 0.3333, 0.3723], ["Ga", 0.3333, 0.6667, 0.3723], ["Ga", 0.3333, 0.1667, 0.3723], ["Ga", 0.5, 0.5, 0.3723], ["Ga", 0.6667, 0.8333, 0.3723], ["Ga", 0.5, 0.0, 0.3723], ["Ga", 0.6667, 0.3333, 0.3723], ["Ga", 0.8333, 0.6667, 0.3723], ["Ga", 0.8333, 0.1667, 0.3723], ["N", 0.1667, 0.6667, 0.3588], ["N", 0.3333, 1.0, 0.3588], ["N", 0.1667, 0.1667, 0.3588], ["N", 0.3333, 0.5, 0.3588], ["N", 0.5, 0.8333, 0.3588], ["N", 0.5, 0.3333, 0.3588], ["N", 0.6667, 0.6667, 0.3588], ["N", 0.8333, 1.0, 0.3588], ["N", 0.6667, 0.1667, 0.3588], ["N", 0.8333, 0.5, 0.3588], ["N", 0.0, 0.8333, 0.3588], ["N", 1.0, 0.3333, 0.3588], ["H", 0.3333, 1.0, 0.3373], ["H", 0.1667, 0.1667, 0.3373], ["H", 0.3333, 0.5, 0.3373], ["H", 0.5, 0.8333, 0.3373], ["H", 0.6667, 0.6667, 0.3373], ["H", 0.6667, 0.1667, 0.3373], ["H", 0.8333, 0.5, 0.3373], ["H", 0.0, 0.8333, 0.3373], ["H", 1.0, 0.3333, 0.3373], ["Ga", 0.0014, 0.499, 0.0025], ["Ga", 0.1698, 0.8316, 0.0018], ["Ga", 0.9995, 0.9963, 0.9994], ["Ga", 0.1624, 0.3382, 0.9987], ["Ga", 0.3437, 0.6637, 0.9992], ["Ga", 0.3343, 0.1697, 0.0012], ["Ga", 0.4977, 0.5015, 0.9984], ["Ga", 0.6582, 0.8246, 0.996], ["Ga", 0.4941, 0.9911, 0.9992], ["Ga", 0.6689, 0.3338, 0.0004], ["Ga", 0.8389, 0.6645, 0.0018], ["Ga", 0.8324, 0.1629, 0.9989], ["N", 0.1713, 0.665, 0.0134], ["N", 0.3353, 0.0028, 0.014], ["N", 0.1632, 0.1689, 0.012], ["N", 0.3289, 0.4939, 0.0143], ["N", 0.5018, 0.8335, 0.0145], ["N", 0.5019, 0.3334, 0.0133], ["N", 0.6725, 0.6654, 0.0125], ["N", 0.8319, 0.9945, 0.0121], ["N", 0.6634, 0.1616, 0.0118], ["N", 0.837, 0.4993, 0.0151], ["N", 0.0027, 0.8334, 0.0142], ["N", 0.995, 0.3298, 0.0138], ["Ga", 0.1682, 0.6666, 0.0546], ["Ga", 0.3347, 0.0009, 0.0548], ["Ga", 0.1656, 0.1674, 0.054], ["Ga", 0.3328, 0.4993, 0.0546], ["Ga", 0.5008, 0.8334, 0.0546], ["Ga", 0.5005, 0.334, 0.0543], ["Ga", 0.667, 0.6672, 0.0538], ["Ga", 0.8324, 0.9984, 0.0535], ["Ga", 0.6659, 0.1653, 0.0537], ["Ga", 0.8336, 0.5001, 0.0555], ["Ga", 0.0001, 0.8337, 0.055], ["Ga", 0.9994, 0.3322, 0.0547], ["N", 0.0, 0.5, 0.0682], ["N", 0.1667, 0.8333, 0.0682], ["N", 0.0, 0.0, 0.0682], ["N", 0.1667, 0.3333, 0.0682], ["N", 0.3333, 0.6667, 0.0682], ["N", 0.3333, 0.1667, 0.0682], ["N", 0.5, 0.5, 0.0682], ["N", 0.6667, 0.8333, 0.0682], ["N", 0.5, 0.0, 0.0682], ["N", 0.6667, 0.3333, 0.0682], ["N", 0.8333, 0.6667, 0.0682], ["N", 0.8333, 0.1667, 0.0682], ["Ga", 0.0, 0.5, 0.1094], ["Ga", 0.1667, 0.8333, 0.1094], ["Ga", 0.0, 0.0, 0.1094], ["Ga", 0.1667, 0.3333, 0.1094], ["Ga", 0.3333, 0.6667, 0.1094], ["Ga", 0.3333, 0.1667, 0.1094], ["Ga", 0.5, 0.5, 0.1094], ["Ga", 0.6667, 0.8333, 0.1094], ["Ga", 0.5, 0.0, 0.1094], ["Ga", 0.6667, 0.3333, 0.1094], ["Ga", 0.8333, 0.6667, 0.1094], ["Ga", 0.8333, 0.1667, 0.1094], ["N", 0.1667, 0.6667, 0.1229], ["N", 0.3333, 1.0, 0.1229], ["N", 0.1667, 0.1667, 0.1229], ["N", 0.3333, 0.5, 0.1229], ["N", 0.5, 0.8333, 0.1229], ["N", 0.5, 0.3333, 0.1229], ["N", 0.6667, 0.6667, 0.1229], ["N", 0.8333, 1.0, 0.1229], ["N", 0.6667, 0.1667, 0.1229], ["N", 0.8333, 0.5, 0.1229], ["N", 0.0, 0.8333, 0.1229], ["N", 1.0, 0.3333, 0.1229], ["Ga", 0.1667, 0.6667, 0.1642], ["Ga", 0.3333, 1.0, 0.1642], ["Ga", 0.1667, 0.1667, 0.1642], ["Ga", 0.3333, 0.5, 0.1642], ["Ga", 0.5, 0.8333, 0.1642], ["Ga", 0.5, 0.3333, 0.1642], ["Ga", 0.6667, 0.6667, 0.1642], ["Ga", 0.8333, 1.0, 0.1642], ["Ga", 0.6667, 0.1667, 0.1642], ["Ga", 0.8333, 0.5, 0.1642], ["Ga", 0.0, 0.8333, 0.1642], ["Ga", 1.0, 0.3333, 0.1642], ["N", 0.0, 0.5, 0.1777], ["N", 0.1667, 0.8333, 0.1777], ["N", 0.0, 0.0, 0.1777], ["N", 0.1667, 0.3333, 0.1777], ["N", 0.3333, 0.6667, 0.1777], ["N", 0.3333, 0.1667, 0.1777], ["N", 0.5, 0.5, 0.1777], ["N", 0.6667, 0.8333, 0.1777], ["N", 0.5, 0.0, 0.1777], ["N", 0.6667, 0.3333, 0.1777], ["N", 0.8333, 0.6667, 0.1777], ["N", 0.8333, 0.1667, 0.1777], ["Ga", 0.0, 0.5, 0.2189], ["Ga", 0.1667, 0.8333, 0.2189], ["Ga", 0.0, 0.0, 0.2189], ["Ga", 0.1667, 0.3333, 0.2189], ["Ga", 0.3333, 0.6667, 0.2189], ["Ga", 0.3333, 0.1667, 0.2189], ["Ga", 0.5, 0.5, 0.2189], ["Ga", 0.6667, 0.8333, 0.2189], ["Ga", 0.5, 0.0, 0.2189], ["Ga", 0.6667, 0.3333, 0.2189], ["Ga", 0.8333, 0.6667, 0.2189], ["Ga", 0.8333, 0.1667, 0.2189], ["N", 0.1667, 0.6667, 0.2324], ["N", 0.3333, 1.0, 0.2324], ["N", 0.1667, 0.1667, 0.2324], ["N", 0.3333, 0.5, 0.2324], ["N", 0.5, 0.8333, 0.2324], ["N", 0.5, 0.3333, 0.2324], ["N", 0.6667, 0.6667, 0.2324], ["N", 0.8333, 1.0, 0.2324], ["N", 0.6667, 0.1667, 0.2324], ["N", 0.8333, 0.5, 0.2324], ["N", 0.0, 0.8333, 0.2324], ["N", 1.0, 0.3333, 0.2324], ["H", 0.3333, 1.0, 0.2539], ["H", 0.1667, 0.1667, 0.2539], ["H", 0.3333, 0.5, 0.2539], ["H", 0.5, 0.8333, 0.2539], ["H", 0.6667, 0.6667, 0.2539], ["H", 0.6667, 0.1667, 0.2539], ["H", 0.8333, 0.5, 0.2539], ["H", 0.0, 0.8333, 0.2539], ["H", 1.0, 0.3333, 0.2539], ["O", 0.664, 0.9452, 0.7936], ["Zr", 0.0319, 0.6661, 0.8058], ["Si", 0.0471, 0.46, 0.7105], ["O", 0.739, 0.8351, 0.6267], ["Si", 0.3778, 0.7825, 0.6466], ["Si", 0.0176, 0.1222, 0.8937], ["O", 0.3709, 0.7157, 0.728], ["O", 0.0618, 0.7982, 0.772], ["O", 0.0815, 0.8914, 0.8201], ["Si", 0.0002, 0.2988, 0.8468], ["Zr", 0.1854, 0.6333, 0.8741], ["O", 0.1174, 0.0138, 0.7135], ["O", 0.7137, 0.3729, 0.9634], ["O", 0.7656, 0.1609, 0.6858], ["O", 0.6532, 0.6405, 0.9316], ["O", 0.1759, 0.8267, 0.8745], ["O", 0.2696, 0.8881, 0.721], ["O", 0.9103, 0.8516, 0.682], ["O", 0.4636, 0.4446, 0.9612], ["Si", 0.8447, 0.5022, 0.949], ["Si", 0.3932, 0.7961, 0.9413], ["O", 0.2667, 0.2975, 0.7551], ["Zr", 0.5291, 0.8879, 0.762], ["Si", 0.9868, 0.0053, 0.6969], ["O", 0.1519, 0.3861, 0.9611], ["O", 0.6552, 0.6609, 0.6707], ["O", 0.9018, 0.1968, 0.6366], ["O", 0.3795, 0.691, 0.779], ["O", 0.1837, 0.8584, 0.9638], ["O", 0.3708, 0.1539, 0.7297], ["Zr", 0.3261, 0.5218, 0.7512], ["O", 0.7005, 0.417, 0.8543], ["O", 0.6608, 0.7958, 0.7527], ["O", 0.2178, 0.9959, 0.9173], ["Si", 0.1363, 0.5055, 0.9447], ["O", 0.952, 0.6427, 0.844], ["Si", 0.0795, 0.9342, 0.7875], ["O", 0.0256, 0.967, 0.959], ["O", 0.7397, 0.8972, 0.957], ["O", 0.1241, 0.5229, 0.9115], ["Si", 0.7322, 0.0202, 0.7034], ["O", 0.049, 0.1402, 0.6755], ["O", 0.507, 0.531, 0.743], ["O", 0.7398, 0.6536, 0.778], ["Si", 0.7802, 0.0415, 0.9388], ["O", 0.5925, 0.5964, 0.877], ["O", 0.879, 0.7582, 0.8971], ["Si", 0.7158, 0.2853, 0.8451], ["O", 0.1506, 0.2124, 0.9133], ["O", 0.8423, 0.5873, 0.6725], ["O", 0.1646, 0.4334, 0.7239], ["O", 0.2072, 0.6936, 0.8233], ["O", 0.7965, 0.8213, 0.8399], ["O", 0.9571, 0.9779, 0.7846], ["O", 0.8518, 0.1683, 0.9605], ["Zr", 0.5943, 0.7518, 0.8594], ["Zr", 0.3205, 0.6013, 0.8176], ["O", 0.2679, 0.6547, 0.9587], ["Si", 0.2867, 0.9232, 0.8983], ["O", 0.6078, 0.2037, 0.8197], ["O", 0.2622, 0.677, 0.6253], ["O", 0.5006, 0.6712, 0.9742], ["Si", 0.8317, 0.5093, 0.6434], ["Si", 0.2725, 0.752, 0.7094], ["O", 0.869, 0.6559, 0.9619], ["O", 0.113, 0.6269, 0.7063], ["O", 0.3934, 0.1629, 0.6267], ["Si", 0.2692, 0.0249, 0.7098], ["O", 0.4814, 0.0307, 0.776], ["O", 0.0411, 0.2169, 0.8239], ["O", 0.8749, 0.0258, 0.7152], ["Si", 0.8621, 0.2744, 0.6637], ["O", 0.2993, 0.1463, 0.9618], ["Si", 0.6672, 0.6526, 0.7482], ["O", 0.0021, 0.393, 0.6782], ["Si", 0.8834, 0.3555, 0.7632], ["Si", 0.0454, 0.1729, 0.6429], ["O", 0.9742, 0.5787, 0.6251], ["Si", 0.5734, 0.1907, 0.7862], ["Zr", 0.0851, 0.2161, 0.7841], ["O", 0.713, 0.5048, 0.6208], ["O", 0.4618, 0.9273, 0.9621], ["Zr", 0.9742, 0.8301, 0.858], ["O", 0.9934, 0.5032, 0.9603], ["O", 0.718, 0.2729, 0.7687], ["O", 0.8326, 0.5021, 0.9159], ["O", 0.298, 0.8009, 0.9153], ["O", 0.1729, 0.3146, 0.6302], ["O", 0.4962, 0.7519, 0.9266], ["O", 0.8828, 0.0192, 0.9157], ["Si", 0.343, 0.2065, 0.7598], ["O", 0.4928, 0.7348, 0.6435], ["O", 0.6896, 0.1993, 0.8741], ["Zr", 0.8429, 0.8012, 0.9341], ["O", 0.6203, 0.9352, 0.8719], ["O", 0.3169, 0.046, 0.6766], ["O", 0.3705, 0.6769, 0.8623], ["O", 0.7625, 0.6573, 0.7209], ["O", 0.8714, 0.3176, 0.8359], ["O", 0.9471, 0.2511, 0.7677], ["Zr", 0.345, 0.3129, 0.9285], ["Si", 0.6491, 0.7881, 0.6555], ["O", 0.4452, 0.0276, 0.8895], ["O", 0.2149, 0.0848, 0.7793], ["O", 0.6649, 0.0569, 0.9206], ["O", 0.9678, 0.2174, 0.8768], ["O", 0.6203, 0.9966, 0.7263], ["O", 0.2303, 0.434, 0.7914], ["O", 0.9083, 0.3977, 0.7296], ["O", 0.1829, 0.8955, 0.63], ["O", 0.0437, 0.0234, 0.8732], ["O", 0.3341, 0.7936, 0.6774], ["Si", 0.6045, 0.0507, 0.8889], ["O", 0.1331, 0.4579, 0.8502], ["Zr", 0.671, 0.4835, 0.8907], ["Si", 0.325, 0.0168, 0.6437], ["Si", 0.4964, 0.6081, 0.9413], ["O", 0.0177, 0.0358, 0.6269], ["O", 0.7801, 0.3425, 0.6473], ["O", 0.4822, 0.2679, 0.7786], ["Zr", 0.743, 0.8234, 0.7973], ["Si", 0.1818, 0.9897, 0.9507], ["O", 0.4969, 0.3273, 0.9054], ["Si", 0.7941, 0.6884, 0.6882], ["O", 0.9643, 0.4925, 0.7827], ["O", 0.4391, 0.9521, 0.6343], ["O", 0.3693, 0.4992, 0.9206], ["O", 0.6789, 0.9079, 0.6776], ["O", 0.5358, 0.6851, 0.8199]]}, "definitions": "The barrier for holes is the channel's valence edge less the insulator's, and that for electrons is the insulator's conduction edge less the channel's. By our own rule, the glass's valence edge passes over one filled level for every 20 anions, which in oxides usually puts it 0.2 to 0.7 eV under the highest, and with nitrogen can put it further. Its conduction edge passes over up to as many empty levels that are spread over fewer than ten atoms.", "run_times": ["r²SCAN and HSE06 on the channel's crystal (4 atoms): 11 s on 16 vCPUs (Intel Xeon).", "melt, quench and vibrations of the glass with PET-MAD, 6 runs (111 atoms): 1,100 to 2,789 s each on 4 vCPUs (AMD EPYC, Intel Xeon).", "r²SCAN relaxation of the glass in the DFT code, 6 runs (111 atoms): 137 to 367 s each on 16 vCPUs (AMD EPYC, Intel Xeon).", "levels of the glass in the DFT code, once with HSE06 and twice with dielectric-dependent PBE0, 6 runs (111 atoms): 236 to 490 s each on 16 vCPUs (AMD EPYC, Intel Xeon).", "melt and quench of the insulator on the channel with PET-MAD, 10 runs (297 atoms): 1,369 to 2,384 s each on 16 vCPUs (AMD EPYC, Intel Xeon).", "r²SCAN relaxation of the stack in the DFT code, 10 runs (387 atoms): 359 to 660 s each on 16 vCPUs (AMD EPYC, Intel Xeon)."]}